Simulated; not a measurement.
{"formula": "Cd2B2O5", "space_group": "P-1", "property": "point defect", "of": {"defect": "F on O's site", "site": ["O", "2i", 0.2569, 0.2922, 0.5177]}, "method": {"name": "r²SCAN supercell at one k-point, searched from several starting structures in PBEsol, corrected for its size, and set against HSE06's band edges", "program": "VASP 6.6.1, with our DFT code for the band edges and the permittivity, and pydefect 0.10.1 for the correction"}, "notes": ["The remaining notes are on the crystal's structure and ground state.", "The gap in r²SCAN is typically 20 to 30% too narrow, by our tests."], "caution": "Some of these results are doubtful; see the notes after them.", "values": {"host_band_gap_eV": 4.36, "stable_charges": null, "transition_levels": [{"charges": "+1/0", "above_valence_band_eV": null, "below_conduction_band_eV": null}, {"charges": "0/-1", "above_valence_band_eV": null, "below_conduction_band_eV": null}], "formation_energy_with_fermi_level_at_valence_band_top_eV": {"+1": -1.95, "0": null, "-1": 6.01}, "formation_energy_with_fermi_level_in_mid_gap_eV": 0.23, "growth_for_these_energies": {"favours_the_defect": "most", "chemical_potentials_from_elements_at_0_K_eV": {"F": -3.82, "O": -2.68}, "in_equilibrium_with": ["elemental Cd", "solid CdB₄O₇ from the Materials Project", "solid Cd₂(BO₃)F (structure by analogy)"]}, "unpaired_electrons": {"+1": 0, "0": 1, "-1": 0}}, "structure": {"cell": {"a": 3.45, "b": 6.372, "c": 9.965, "alpha": 105.72, "beta": 90.78, "gamma": 91.82}, "sites": [["Cd", "2i", 0.2257, 0.3473, 0.0924], ["Cd", "2i", 0.2495, 0.7764, 0.6255], ["B", "2i", 0.3227, 0.8745, 0.1813], ["B", "2i", 0.3284, 0.3274, 0.656], ["O", "2i", 0.2007, 0.0802, 0.1981], ["O", "2i", 0.2569, 0.2922, 0.5177], ["O", "2i", 0.2713, 0.705, 0.0645], ["O", "2i", 0.2737, 0.524, 0.7495], ["O", "2i", 0.4767, 0.1527, 0.6999]], "relaxed_in": "r²SCAN", "starting_structure": "a measured one from the Crystallography Open Database"}, "ground_state": {"method": "r²SCAN", "program": "our DFT code", "energy_above_hull_meV_per_atom": 0, "magnetic_order": "none"}, "notes_on_the_results": {"notes": ["Charges from +1 to −1 were calculated, in a supercell of 90 atoms whose images lie 9.5 Å apart. There, at one mean-value k-point, away from Γ, VASP relaxed twelve defect structures with PBEsol, and then, with r²SCAN, the best at each charge that the defect held. A relaxation stops, often at its first step in the second functional, once it is predicted to gain under 4 meV more in the first or 8 meV in the second, and that gain is counted. One that runs out of steps may have up to 50 meV left. The size correction (after Kumagai and Oba) uses a static permittivity of 7.3 to 11.0 by axis. Of three sites it is on the one that is lowest at a charge of +1, by 0.35 and 1.04 eV in PBEsol. Its other charges were started only there, and on another site its levels may differ. Of the five sites that O has, only three were calculated.", "Aligned by the mean electrostatic potential, HSE06's valence-band top lies 0.82 eV below r²SCAN's, and its conduction-band bottom 0.38 eV above r²SCAN's, whose gap is 3.16 eV with the supercell's settings. Unless it is said below, a deep level stays put while those edges move, so its depth changes by that edge's shift.", "At a charge of +1, it has 1 B at 1.41 Å, where O had 1 B at 1.35 Å. At a charge of −1, it has 1 B at 1.39 Å, where O had 1 B at 1.35 Å, and lies 1.8 Å off the site. At a charge of 0 the defect has the localised electron. 42% of its orbital is on one Cd, with 20% in all on three O nearby. The Cd's 5 bonds to O, of 2.16 to 2.45 Å, lengthen by between 0.08 and 0.36 Å, and its bond to F, of 2.44 Å, lengthens by 0.68 Å. The Cd moves 0.22 Å relative to those neighbours.", "The following capture's numbers are only for information, and aren't settled, since the energy of one of its two charges isn't. At a charge of 0 the defect can capture a hole from the valence-band top, which frees 3.92 eV. The atoms then move, by 6.9 amu^½ Å in mass-weighted distance, and give 1.66 eV to phonons, so the emission peaks at 2.26 eV. Of that relaxation, 0.38 eV is the correction for the cell's size, mostly for the ions' polarisation beyond it. The motion and its forces are only those within the cell. By the forces that set off that motion, the phonons' mean energy is 44 meV, and so the Huang–Rhys factor is 38. That makes the band 0.63 eV wide at half its height in the cold, and 0.76 eV at 300 K. The two states' parabolas cross 0.77 eV up, which is the classical barrier to capture without light. Any error in HSE06's gap passes into these energies.", "At a charge of −1 the extra electrons spread widely from each of the search's usual starting structures that settled in PBEsol, whose conduction band lies too low. So three distorted starting structures were relaxed again at a k-point where that band lies 0.98 eV higher. The lowest structure that kept those electrons localised was relaxed in r²SCAN at the usual k-point, and kept them there too.", "At a charge of 0 the electron is loosely trapped. In our tests such ones came out up to 1.1 eV deeper than in HSE06, so that charge's energy and levels aren't settled.", "These numbers aren't settled, and are only for information. The charges that came out stable are +1, 0 and −1. With the Fermi level at the valence-band top, the formation energy came out at 1.97 eV at a charge of 0. A localised carrier's energy is from an orbital of the distorted cell without it, and moves with its band edge from r²SCAN to HSE06. Counted from the valence-band top, the runs put the level (+1/0) at 3.92 eV and the level (0/−1) at 4.04 eV.", "F₂ and O₂ are taken as no richer than at 1000 K and 1 bar, and all else is at 0 K. With the Fermi level less than 1.95 eV above the valence-band top its energy is below zero, so it would form until it had pushed the Fermi level back.", "Only the nearest neighbours are listed, so longer bonds may be left out. HSE06 often makes so wide a gap too narrow, by a few tenths of an eV or, in the widest, by over 2 eV, so levels may lie further from one edge or both than is given, and one just inside the true gap may be missed. The edges' error also passes into the formation energies of charged states, and of those with a shallow or localised carrier."], "on_the_method": {"known_error": "Twenty donors' levels were 0.15 eV from measured ones on average, but the seven deeper than 0.1 eV were 0.4 off and the worst 1.4; formation energies were 0.5 eV off for Schottky and Frenkel pairs, nearly all in halides, and a like calculation of neutral oxygen vacancies was 0.8 eV off."}}, "run_times": {"this_property": ["Our DFT code, r²SCAN single point (18 atoms, 48 k-points): 14 s on 4 vCPUs (Intel Xeon 6975P-C).", "Our DFT code, HSE06 single point with band energies (18 atoms, 30 k-points, bands at 1 k-point): 91 s on 16 vCPUs (Intel Xeon).", "Our DFT code, r²SCAN single point with band energies (18 atoms, 96 k-points, bands at 4 k-points): 32 s on 4 vCPUs (Intel Xeon 6975P-C).", "Our DFT code, r²SCAN DFPT Γ-point phonons, permittivity and Born charges with their ground state (18 atoms, 48 k-points, further k-points of its own for the field's response): 6 s on one H100 GPU.", "pydefect, finite-size charge corrections, 18 runs: 1 to 3 s each on 4 vCPUs (AMD EPYC), summing to 41 s.", "Its runs, timed or not, include those on the perfect crystal, and any on an element, but not those behind its hull of competing phases."]}}